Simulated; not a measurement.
{"formula": "SrCu2GeS4", "space_group": "P3_221", "property": "point defect", "of": {"defect": "Sr on Cu's site"}, "method": {"name": "r²SCAN supercell at one k-point, searched from several starting structures in PBEsol, corrected for its size, and set against HSE06's band edges", "program": "VASP 6.6.1, with our DFT code for the band edges and the permittivity, and pydefect 0.10.1 for the correction", "known_error": "This sort of defect wasn't checked systematically, but donors' levels deeper than 0.1 eV were 0.4 eV from measured ones on average, and anion vacancies' 0.6 eV; formation energies were 0.5 eV off for Schottky and Frenkel pairs, nearly all in halides, and a like calculation of neutral oxygen vacancies was 0.8 eV off."}, "notes": ["Charges from +1 to −1 were calculated, in a supercell of 72 atoms whose images lie 10.6 Å apart. There, at one mean-value k-point, away from Γ, VASP relaxed twelve defect structures with PBEsol, and then, with r²SCAN, the best at each charge that the defect held. A relaxation stops, often at its first step in the second functional, once it is predicted to gain under 4 meV more in the first or 8 meV in the second, and that gain is counted. One that runs out of steps may have up to 50 meV left. The size correction (after Kumagai and Oba) uses a static permittivity of 10.7 to 11.0 by axis. Of two sites it is on the one that is lowest at a charge of +1, by 0.01 eV in PBEsol. Its other charges were started only there, and on another site its levels may differ.", "This Sr has its usual valence at a charge of +1, so at −1 the last electrons may be trapped on the host's atoms beside it. Only the nearest neighbours are listed, so longer bonds may be left out.", "The remaining notes are on the crystal's structure and ground state.", "r²SCAN puts Cu's and Ag's filled d levels too high, so such a compound's gap is typically 0.6 to 1.1 eV too narrow, and can close."], "caution": "Some of these results are doubtful; see the notes after them.", "structure": {"cell": {"a": 6.138, "c": 15.208}, "sites": [["Sr", "3a", 0.4454, 0, "2/3"], ["Cu", "6c", 0.0752, 0.4237, 0.5782], ["Ge", "3b", 0.2854, 0, "1/6"], ["S", "6c", 0.0371, 0.5277, 0.948], ["S", "6c", 0.1022, 0.7674, 0.5022]], "relaxed_in": "r²SCAN", "starting_structure": "a measured one from the Crystallography Open Database"}, "values": {"host_band_gap_eV": 2.39, "stable_charges": [1, -1], "further_charges_may_be_stable": true, "transition_levels": [{"charges": "+1/-1", "above_valence_band_eV": 1.8, "below_conduction_band_eV": 0.59}], "formation_energy_with_fermi_level_at_valence_band_top_eV": {"+1": 1.0, "-1": 4.6}, "formation_energy_with_fermi_level_in_mid_gap_eV": 2.19, "growth_for_these_energies": {"favours_the_defect": "most", "chemical_potentials_from_elements_at_0_K_eV": {"Sr": -4.14, "Cu": -0.12}, "in_equilibrium_with": ["elemental Ge", "solid SrS from the Materials Project", "solid Sr₂GeS₄ from the Materials Project"]}, "opposite_growth": {"chemical_potentials_from_elements_at_0_K_eV": {"Sr": -4.12, "Cu": 0.0}, "in_equilibrium_with": ["solid Cu₃GeS₄ from Alexandria"], "adds_to_formation_energy_eV": 0.11}}, "ground_state": {"method": "r²SCAN", "program": "our DFT code", "energy_above_hull_meV_per_atom": 0, "magnetic_order": "none"}, "notes_on_the_results": {"notes": ["Aligned by the mean electrostatic potential, HSE06's valence-band top lies 0.65 eV below r²SCAN's, and its conduction-band bottom 0.19 eV above r²SCAN's, whose gap is 1.54 eV with the supercell's settings. Unless it is said below, a deep level stays put while those edges move, so its depth changes by that edge's shift.", "The level (+1/−1) takes more than one electron at once, but there the charge 0 lies 0.05 eV higher with its electron self-trapped (and its self-interaction taken out), so near that a negative U isn't shown.", "At a charge of +1, it has 6 S at 2.70 to 3.11 Å, where Cu had 4 S at 2.29 to 2.34 Å, and lies 1.0 Å off the site, and one S atom has moved 1.0 Å away from the defect's site. At a charge of −1, it has 6 S at 2.73 to 3.14 Å, where Cu had 4 S at 2.29 to 2.34 Å, and lies 1.0 Å off the site, and 2 S atoms have moved 0.9 to 1.1 Å off their sites.", "The following capture's numbers are only for information, and aren't settled, since one of its two states is never stable. At a charge of 0 the defect can capture a hole from the valence-band top, which frees 1.85 eV. The atoms then move, by 4.2 amu^½ Å in mass-weighted distance, and give 0.74 eV to phonons, so the emission peaks at 1.11 eV. Of that relaxation, 0.07 eV is the correction for the cell's size, mostly for the ions' polarisation beyond it. The motion and its forces are only those within the cell. By the forces that set off that motion, the phonons' mean energy is 28 meV, and so the Huang–Rhys factor is 27. That makes the band 0.34 eV wide at half its height in the cold, and 0.48 eV at 300 K. The two states' parabolas cross 0.41 eV up, which is the classical barrier to capture without light. Any error in HSE06's gap passes into these energies. This capture is at the level (+1/0), 1.85 eV above the valence-band top and 0.54 eV below the conduction-band bottom. That isn't among the levels above, since the state at a charge of 0 misses being stable by 0.05 eV where it comes nearest. In that state the electron traps itself. 26% of its orbital is on one Ge, with 39% in all on three S nearby. The Ge's 4 bonds to S, of 2.21 to 2.28 Å, lengthen by between 0.08 and 0.19 Å. The Ge moves 0.18 Å relative to those neighbours.", "With the Fermi level at the valence-band top, the formation energy is 2.85 eV at a charge of 0. By these runs that charge is never stable.", "The supercell's shape and volume were held, and the strain around this Sr reaches its images, so the formation energies may be too high or too low.", "The remaining notes are on the crystal's structure and ground state.", "The crystal's relaxation began in space group P3_2 with 24 atoms in the primitive cell, and ended within 0.03 Å of the higher symmetry of space group P3_221.", "An estimate puts this formula's other structure higher. It rests on a stored DFT result in ABINIT's r²SCAN, shifted by a fit to the scale of our DFT code's r²SCAN. Only the shift depends on a structure that a learned potential relaxed."]}, "run_times": {"this_property": ["Our DFT code, r²SCAN single point, 2 runs (24 atoms): 23 s (72 k-points) and 28 s (32 k-points) on 4 vCPUs.", "Our DFT code, HSE06 single point with band energies (24 atoms, 32 k-points, bands at 4 k-points): 4.4 min on 16 vCPUs (AMD EPYC).", "Our DFT code, r²SCAN single point with band energies (24 atoms, 50 k-points, bands at 4 k-points): 16 s on 16 vCPUs (AMD EPYC).", "Our DFT code, r²SCAN DFPT Γ-point phonons, permittivity and Born charges with their ground state (24 atoms, 36 k-points, further k-points of its own for the field's response): 4.0 min on 16 vCPUs (Intel Xeon).", "pydefect, finite-size charge corrections, 19 runs: 2 to 6 s each on 4 vCPUs, summing to 63 s.", "Its runs, timed or not, include those on the perfect crystal, and any on an element, but not those behind its hull of competing phases."]}}